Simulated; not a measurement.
{"formula": "Zn3TeSe2", "space_group": "Cc", "property": "spin–orbit splittings at the band edges", "method": {"name": "r²SCAN with spin–orbit coupling", "program": "dft", "known_error": "In our tests on 11 semiconductors with no atom heavier than tellurium, r²SCAN's split-off energies were typically 5% under the measured ones (in Carrier and Wei, arXiv:cond-mat/0403409), while its gaps are usually too narrow, and its spin splittings have had only one test against measurement (Sakano et al., arXiv:1205.3005)."}, "notes": ["The bands, and so the gap, were made self-consistent with spin–orbit coupling, with no atom moved.", "The remaining notes are on the crystal's structure and ground state.", "The gap in r²SCAN+rVV10 is typically 20 to 30% too narrow, by our tests.", "With spin–orbit coupling a gap in r²SCAN+rVV10 is usually too narrow, so it needn't be nearer the real one than the gap without."], "values": {"r²SCAN_gap_without_the_coupling_eV": 1.77, "r²SCAN_gap_with_the_coupling_eV": 1.61, "valence_top_at": "Γ", "conduction_bottom_at": "Γ", "valence_split_off_energy_eV": 0.56, "valence_spin_splitting_meV": 0, "valence_spin_splitting_coefficient_α_eV_Å": 0.05, "conduction_spin_splitting_meV": 0, "conduction_spin_splitting_coefficient_α_eV_Å": "under 0.05"}, "structure": {"cell": {"a": 7.088, "b": 12.277, "c": 7.085, "beta": 109.43}, "sites": [["Zn", "4a", 0, 0.0824, 0], ["Zn", "4a", 0.0215, 0.2409, 0.5014], ["Zn", "4a", 0.0265, 0.4068, 0.0201], ["Te", "4a", 0.391, 0.0855, 0.1314], ["Se", "4a", 0.39, 0.254, 0.6324], ["Se", "4a", 0.3912, 0.4172, 0.1319]], "relaxed_in": "r²SCAN+rVV10", "starting_structure": "a calculated one from the Alexandria database"}, "ground_state": {"method": "r²SCAN+rVV10", "program": "dft", "energy_above_hull_meV_per_atom": 14, "magnetic_order": "none"}, "notes_on_the_results": {"notes": ["Without the coupling, the valence edge at Γ has three levels within 77 meV. With it, the second pair of levels there lies 54 meV lower than the first, and the third 591 meV lower. That fits one threefold level which the crystal field has split, with a split-off energy of 561 meV, though the levels' orbitals weren't examined.", "Without the coupling, the conduction edge isn't a threefold level that lies clear of the other bands, so it gets no split-off energy.", "Spins at the valence edge: the band's two branches lie within 1 meV of each other. Near Γ they part by 2αk, with a linear coefficient α of 0.05 eV Å across [1 0 −1] and next to nothing along it. The spins mix Rashba's pattern with Dresselhaus's. Their component along any one axis makes up at most 81% of their squared length, with each direction of k weighted by its splitting squared. But the spin–orbit field that splits the branches keeps less to one axis than the spins do, since they follow it more fully along some axes than along others. The field's share, which is the largest α² over the sum of α² along α's three principal axes, is 62%, and counts as the overall share.", "Spins at the conduction edge: the band's two branches lie within 1 meV of each other. Near Γ they have no splitting that is linear in k, or one with a coefficient under 0.05 eV Å."]}, "run_times": {"this_property": ["r²SCAN single point, 2 runs (12 atoms): 12 s (36 k-points) and 32 s (135 k-points) on 4 vCPUs (AMD EPYC).", "r²SCAN single point with band energies (12 atoms, 36 k-points, bands at 64 k-points): 23 s on 16 vCPUs (Intel Xeon).", "r²SCAN single point with band energies (12 atoms, 36 k-points, bands at 5 k-points): 17 s on 4 vCPUs (AMD EPYC).", "r²SCAN+SOC single point with band energies (12 atoms, 36 k-points, with a search for the band edges): 6.0 min on 16 vCPUs (AMD EPYC).", "Together these used 1.8 vCPU-hours."]}}